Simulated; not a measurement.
{"formula": "KCrSnSe4", "space_group": "Pm", "property": "Bader charges", "method": {"name": "r²SCAN+rVV10, with Bader's analysis of the density", "program": "our DFT code", "known_error": "In our tests on over 100 crystals, our DFT code's and VASP's mean charges of an element differed by 0.01 e in the median, and by about 0.3 e at most, in perchlorates, where our DFT code's match a calculation with all the electrons."}, "notes": ["Sites are numbered by element in the order of the structure's list, and are given only where an element's atoms differ by 0.05 e or more.", "A Bader charge is not an oxidation state: in a salt it's usually smaller, and in an alloy it also counts how the atoms share the space.", "Our own script averages the atoms' charges, and gives any maximum of the density on a bond between two like atoms of a non-metal or metalloid to those atoms.", "The values leave out spin–orbit coupling.", "The remaining notes are on the crystal's structure and ground state.", "Without a U, the gap in r²SCAN+rVV10 of a compound with moments on an open d shell can be several times too narrow.", "r²SCAN+rVV10 can choose the wrong magnetic order, or give one to a crystal that really has none."], "structure": {"cell": {"a": 6.489, "b": 3.82, "c": 8.127, "beta": 106.55}, "sites": [["K", "1a", 0, 0, 0], ["Cr", "1a", 0.1403, 0, 0.5073], ["Sn", "1b", 0.6423, 0.5, 0.5049], ["Se", "1a", 0.5284, 0, 0.6984], ["Se", "1a", 0.7535, 0, 0.3114], ["Se", "1b", 0.0559, 0.5, 0.6895], ["Se", "1b", 0.2275, 0.5, 0.3257]], "relaxed_in": "r²SCAN+rVV10", "starting_structure": "a calculated one, made by putting other elements into a structure from the Materials Project or the Crystallography Open Database and relaxing it with the learned potential PET-OMat"}, "values": {"mean_charges_e": {"K": 0.82, "Cr": 1.28, "Sn": 1.4, "Se": -0.88}, "charges_of_unlike_sites_e": {"Se1": -0.84, "Se2": -0.84, "Se3": -0.91, "Se4": -0.91}, "mean_basin_volumes_Å3": {"K": 22.2, "Cr": 10.8, "Sn": 16.4, "Se": 33.4}}, "ground_state": {"method": "r²SCAN+rVV10", "program": "our DFT code", "energy_above_hull_meV_per_atom": 0, "magnetic_order": "antiferromagnetic"}, "notes_on_the_results": {"notes": ["The basins leave out 5% of the cell, where the density is under 0.001 electrons per bohr³."]}, "run_times": {"this_property": ["Our DFT code, r²SCAN+rVV10 single point with Bader charges (14 atoms, 120 k-points, spin-polarised): 71 s on 16 vCPUs (Intel Xeon)."]}}